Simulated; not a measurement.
{"formula": "YZr3", "space_group": "Cmcm", "property": "optical response and colour of a metal", "method": {"name": "r²SCAN", "program": "dft", "known_error": "In our tests on 21 metals, its reflectance near 633 nm missed the measured one by 4 percentage points in the median, but by 19 to 28 in copper, TiN and AuAl₂, and in an earlier test by 38 in VN."}, "notes": ["The spectrum is that of independent particles, without local fields or spin–orbit coupling. The free electrons' damping isn't calculated, but taken as 0.1 eV. The transitions between bands are smeared by 0.1 eV, and their lifetimes, which would smooth peaks and dips, are left out.", "A reflectance is a flat surface's at normal incidence, and the colour is that of its mirror reflection in daylight. They and ε are means over polarisations. The film is free-standing and has that mean ε, and the sunlight is AM1.5G. The sphere is far smaller than the wavelength, and a value for a range is a mean over photon energy.", "The lowest plasmon is taken as the first energy at which ε₁ rises through zero with an ε₂ under 2, or under 5 if that zero is sharp. The strongest peak of energy loss can lie far higher."], "structure": {"cell": {"a": 6.708, "b": 11.568, "c": 5.221}, "sites": [["Y", "4c", 0, 0.0871, 0.25], ["Zr", "4c", 0, 0.5824, 0.25], ["Zr", "8g", 0.2401, 0.3316, 0.25]], "relaxed_in": "r²SCAN", "starting_structure": "a calculated one from the Open Quantum Materials Database"}, "values": {"unscreened_plasma_energy_of_free_electrons_eV": 3.11, "least_unscreened_plasma_energy_over_polarisations_eV": 2.67, "polarisation_of_plasmon_and_onset": "along a", "lowest_plasmon_eV": 7.35, "interband_onset_eV": null, "reflectance_percent": {"450 nm": 60, "550 nm": 62, "633 nm": 61, "650 nm": 60}, "permittivity_at_633_nm": {"ε1": -2.3, "ε2": 28}, "interband_ε2": {"0.5 eV": 56, "0.75 eV": 53, "1 eV": 44, "1.25 eV": 33, "1.5 eV": 30, "2 eV": 28, "3 eV": 15, "5 eV": 6.5}, "plasmonic_quality_−ε1/ε2_at_633_nm": 0.08, "colour_CIELAB": {"L*": 83, "a*": 0, "b*": 1, "C*": 1}, "sunlight_absorbed_by_an_opaque_piece_percent": 39, "daylight_through_a_10_nm_film_percent": 17, "width_of_hyperbolic_range_eV": 0.0, "absorption_of_a_small_sphere_in_water_um2_per_um3": {"400 to 700 nm": 13, "700 to 1350 nm": 4.2}, "mean_interband_ε2_from_800_to_2500_nm": 42}, "ground_state": {"method": "r²SCAN", "program": "dft", "energy_above_hull_meV_per_atom": 80, "magnetic_order": "none"}, "notes_on_the_results": {"notes": ["The free electrons' plasma energy is 3.11 eV (3.4 along a, 3.3 along b and 2.7 along c). The plasmon is given for light polarised along a, where the crystal conducts best. That polarisation's ε₁ first rises through zero at 0.57 eV, but with an ε₂ of 45 that is too damped to count as a plasmon. The lowest zero that is sharp, or has little loss, is the plasmon at 7.35 eV. By axis, the lowest plasmons are: 7.35 eV (a zero at 0.57 eV is too damped) along a, 7.35 eV (a zero at 0.66 eV is too damped) along b and none under 8 eV (a zero at 0.39 eV is too damped) along c.", "For light polarised along a, the ε₂ of the transitions between bands is already over 1 at 0.3 eV, the lowest energy that is looked at, so no onset is given. A clear window, in which it stays under 1 just above the plasmon, is looked for only where the plasmon lies under 5 eV.", "At 633 nm, by axis, ε is 3.0 + 26i along a, 2.6 + 27i along b and −13 + 31i along c. Depending on the polarisation, it reflects 56% along a, 57% along b and 68% along c, a contrast of 13 points by the unrounded values.", "The absorption of a small sphere of it in water has no strong, clear peak between 0.5 and 5 eV, but rises to 82 μm² per μm³ by 5 eV. The sphere's plasmon needs ε₁ near −3.5 and a small ε₂.", "From 7.35 eV to 7.83 eV, ε₁ is negative for one polarisation and positive for another, and that is the widest of several such stretches. But to count as hyperbolic it has to be larger in size than ε₂ in both, and no such range is 0.05 eV wide. Within that stretch it comes nearest at 7.60 eV, where ε is 0.82 + 3.0i along a, 0.89 + 3.0i along b and −1.9 + 2.3i along c."]}, "run_times": {"this_property": ["r²SCAN single point with independent-particle optics (8 atoms, 300 k-points, 150-point k-mesh for the optics, 146 bands, k·p interpolation between the k-points): 3.0 min on 4 vCPUs (Intel Xeon)."]}}